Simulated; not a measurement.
{"formula": "K2LiPt2O6", "space_group": "C2/m", "property": "electric field gradients and quadrupole couplings", "method": {"name": "r²SCAN", "program": "dft", "known_error": "In our tests on 74 crystals, none a known magnet or with a U, 83 quadrupole couplings lay typically 10% from the measured ones, but small ones can be far off, and in four salts with nearly degenerate d orbitals Fe's Mössbauer splittings were mostly 1.6 to 3 times too large."}, "notes": ["The gradients are for atoms at rest. Vzz is the tensor's principal value of largest size. A coupling is the size of eQVzz/h, for the isotope's tabulated quadrupole moment Q (Stone, IAEA, INDC(NDS)-0833, 2021). A site's number counts its element's sites in the structure's order.", "Spin–orbit coupling is left out, which can move the gradients at and beside Pt. In our tests it moved some heavy elements' by next to nothing, and Bi's in Bi₂Se₃ by over half.", "The gradients are those of the magnetic state, whose order, uneven filling of the orbitals or slight distortion can give a site a gradient or an asymmetry that the structure's symmetry forbids. Where it makes a site's atoms differ, the largest is given. An NQR line leaves out the hyperfine field of that order, which would split it.", "The remaining notes are on the crystal's structure and ground state.", "Without a U, r²SCAN can turn an insulating oxide or halide with moments into a metal.", "r²SCAN can give a metal moments that are too large, or that the real one lacks, and can choose the wrong order."], "caution": "Some of these results are doubtful; see the notes after them.", "structure": {"cell": {"a": 5.296, "b": 9.349, "c": 6.247, "beta": 104.93}, "sites": [["K", "4g", 0, 0.16, 0], ["Li", "2c", 0, 0, 0.5], ["Pt", "4h", 0, 0.3354, 0.5], ["O", "4i", 0.3028, 0, 0.3273], ["O", "8j", 0.2255, 0.1771, 0.6691]], "relaxed_in": "r²SCAN", "starting_structure": "a guess, made by putting other elements into another crystal's structure, and relaxing or resizing it with learned potentials"}, "values": {"sites": {"K": {"Vzz_1e21_V_per_m2": -4.66, "asymmetry": 0.2, "isotope": "39K", "quadrupole_coupling_size_MHz": 6.79, "highest_NQR_line_MHz": 3.42}, "Li": {"Vzz_1e21_V_per_m2": 0.07, "asymmetry": 0.89, "Vzz_axis": "at 52° to its shortest bond (to O)", "isotope": "7Li", "quadrupole_coupling_size_MHz": 0.064, "highest_NQR_line_MHz": 0.036}, "Pt": {"Vzz_1e21_V_per_m2": null}, "O1": {"Vzz_1e21_V_per_m2": -11.0, "asymmetry": 0.62, "isotope": "17O", "quadrupole_coupling_size_MHz": 6.83, "highest_NQR_line_MHz": 1.92}, "O2": {"Vzz_1e21_V_per_m2": -12.8, "asymmetry": 0.52, "isotope": "17O", "quadrupole_coupling_size_MHz": 7.93, "highest_NQR_line_MHz": 2.27}}}, "ground_state": {"method": "r²SCAN", "program": "dft", "energy_above_hull_meV_per_atom": 6, "magnetic_order": "ferromagnetic", "kind_of_order_is_decided_in_this_method": false}, "notes_on_the_results": {"notes": ["In 10²¹ V/m², Vzz comes out as −3.07 (asymmetry 0.82) at Pt. That isn't given as a value, since it's what is left of large parts that cancel, on which our codes have disagreed.", "At K, O1 and O2, a coarser mesh of k-points may change the gradient by up to a quarter, or by 0.04 × 10²¹ V/m² where it is small.", "Where the asymmetry is near 1, Vzz's sign and axis say little.", "The remaining notes are on the crystal's structure and ground state.", "The magnetic order is undecided, since the lowest states are too close to rank with confidence.", "The ground state's Fermi level lies about 0.4 eV below a gap of about 2.0 eV, with 1 hole between them for every 11 atoms.", "The moments vanish in a run with spin–orbit coupling, so the magnetic order that is given may exist only without it."]}, "run_times": {"this_property": ["r²SCAN single point with electric field gradients, 2 runs (11 atoms, spin-polarised): 20 s (640 k-points) and 78 s (1,296 k-points) on 16 vCPUs."]}}